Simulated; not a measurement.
{"formula": "C16H14N2O", "space_group": "P2_1/m", "property": "electric field gradients and quadrupole couplings", "method": {"name": "r²SCAN+rVV10", "program": "dft", "known_error": "In our tests on 74 crystals, 83 quadrupole couplings of various elements lay typically 10% from the measured ones, and within 25% four times in five, though small ones can be far off."}, "notes": ["The gradients are for atoms at rest. Vzz is the tensor's principal value of largest size. A coupling is the size of eQVzz/h, for the isotope's tabulated quadrupole moment Q (Stone, IAEA, INDC(NDS)-0833, 2021). A site's number counts its element's sites in the structure's order.", "Our tests had no ²H, and no ¹⁴N in a molecule. Where water or a CH₃, NH₃ or NH₄ group turns, a measured coupling is an average, and can be far smaller."], "caution": "The crystal's structure or ground state is in some doubt; see the notes after the results.", "structure": {"cell": {"a": 8.9, "b": 6.711, "c": 10.368, "beta": 97.2}, "sites": [["C", "2e", 0.0113, 0.25, 0.0566], ["C", "2e", 0.0317, 0.25, 0.3], ["C", "2e", 0.0419, 0.25, 0.828], ["C", "2e", 0.1057, 0.25, 0.9579], ["C", "2e", 0.2483, 0.25, 0.1688], ["C", "2e", 0.2609, 0.25, 0.0232], ["C", "2e", 0.3927, 0.25, 0.8473], ["C", "2e", 0.3868, 0.25, 0.5779], ["C", "2e", 0.7941, 0.25, 0.8984], ["C", "2e", 0.8112, 0.25, 0.6587], ["C", "2e", 0.8555, 0.25, 0.0287], ["C", "2e", 0.8846, 0.25, 0.7973], ["C", "4f", 0.3967, 0.0697, 0.7806], ["C", "4f", 0.3925, 0.071, 0.6462], ["H", "2e", 0.1241, 0.25, 0.3795], ["H", "2e", 0.1134, 0.25, 0.7508], ["H", "2e", 0.3826, 0.25, 0.4729], ["H", "2e", 0.672, 0.25, 0.8742], ["H", "2e", 0.7833, 0.25, 0.1052], ["H", "2e", 0.8955, 0.25, 0.5907], ["H", "4f", 0.0385, 0.6174, 0.6934], ["H", "4f", 0.2616, 0.6192, 0.361], ["H", "4f", 0.3962, 0.5694, 0.595], ["H", "4f", 0.4071, 0.5684, 0.835], ["O", "2e", 0.351, 0.25, 0.2578], ["N", "2e", 0.0964, 0.25, 0.1794], ["N", "2e", 0.3905, 0.25, 0.9829]], "relaxed_in": "r²SCAN+rVV10", "starting_structure": "a measured one from the Crystallography Open Database"}, "values": {"sites": {"C1": {"Vzz_1e21_V_per_m2": -3.08, "asymmetry": 0.24}, "C2": {"Vzz_1e21_V_per_m2": 3.28, "asymmetry": 0.15}, "C3": {"Vzz_1e21_V_per_m2": 2.82, "asymmetry": 0.13}, "C4": {"Vzz_1e21_V_per_m2": 1.52, "asymmetry": 0.59}, "C5": {"Vzz_1e21_V_per_m2": 3.13, "asymmetry": 0.62}, "C6": {"Vzz_1e21_V_per_m2": 2.94, "asymmetry": 0.05}, "C7": {"Vzz_1e21_V_per_m2": -2.64, "asymmetry": 0.64}, "C8": {"Vzz_1e21_V_per_m2": 2.9, "asymmetry": 0.06}, "C9": {"Vzz_1e21_V_per_m2": 3.22, "asymmetry": 0.05}, "C10": {"Vzz_1e21_V_per_m2": 0.76, "asymmetry": 0.03}, "C11": {"Vzz_1e21_V_per_m2": 2.15, "asymmetry": 0.2}, "C12": {"Vzz_1e21_V_per_m2": 2.52, "asymmetry": 0.28}, "C13": {"Vzz_1e21_V_per_m2": 2.37, "asymmetry": 0.26}, "C14": {"Vzz_1e21_V_per_m2": 3.09, "asymmetry": 0.16}, "H1": {"Vzz_1e21_V_per_m2": 2.74, "asymmetry": 0.06, "isotope": "2H", "quadrupole_coupling_size_MHz": 0.19, "highest_NQR_line_MHz": 0.145}, "H2": {"Vzz_1e21_V_per_m2": 2.85, "asymmetry": 0.06, "isotope": "2H", "quadrupole_coupling_size_MHz": 0.197, "highest_NQR_line_MHz": 0.151}, "H3": {"Vzz_1e21_V_per_m2": 2.74, "asymmetry": 0.06, "isotope": "2H", "quadrupole_coupling_size_MHz": 0.189, "highest_NQR_line_MHz": 0.145}, "H4": {"Vzz_1e21_V_per_m2": 2.82, "asymmetry": 0.06, "isotope": "2H", "quadrupole_coupling_size_MHz": 0.195, "highest_NQR_line_MHz": 0.149}, "H5": {"Vzz_1e21_V_per_m2": 2.94, "asymmetry": 0.08, "isotope": "2H", "quadrupole_coupling_size_MHz": 0.203, "highest_NQR_line_MHz": 0.156}, "H6": {"Vzz_1e21_V_per_m2": 2.82, "asymmetry": 0.04, "isotope": "2H", "quadrupole_coupling_size_MHz": 0.195, "highest_NQR_line_MHz": 0.148}, "H7": {"Vzz_1e21_V_per_m2": 2.7, "asymmetry": 0.07, "isotope": "2H", "quadrupole_coupling_size_MHz": 0.187, "highest_NQR_line_MHz": 0.143}, "H8": {"Vzz_1e21_V_per_m2": 2.74, "asymmetry": 0.03, "isotope": "2H", "quadrupole_coupling_size_MHz": 0.189, "highest_NQR_line_MHz": 0.143}, "H9": {"Vzz_1e21_V_per_m2": 2.91, "asymmetry": 0.06, "isotope": "2H", "quadrupole_coupling_size_MHz": 0.201, "highest_NQR_line_MHz": 0.154}, "H10": {"Vzz_1e21_V_per_m2": 2.88, "asymmetry": 0.07, "isotope": "2H", "quadrupole_coupling_size_MHz": 0.199, "highest_NQR_line_MHz": 0.153}, "O": {"Vzz_1e21_V_per_m2": -14.7, "asymmetry": 0.07, "isotope": "17O", "quadrupole_coupling_size_MHz": 9.09, "highest_NQR_line_MHz": 2.72}, "N1": {"Vzz_1e21_V_per_m2": -7.99, "asymmetry": 0.15, "Vzz_axis": "along b", "isotope": "14N", "quadrupole_coupling_size_MHz": 3.95, "highest_NQR_line_MHz": 3.11}, "N2": {"Vzz_1e21_V_per_m2": -8.55, "asymmetry": 0.29, "Vzz_axis": "at 55° to its shortest bond (to C)", "isotope": "14N", "quadrupole_coupling_size_MHz": 4.23, "highest_NQR_line_MHz": 3.47}}}, "ground_state": {"method": "r²SCAN+rVV10", "program": "dft", "energy_above_hull_meV_per_atom": 185, "magnetic_order": "none"}, "notes_on_the_results": {"notes": ["By Löwdin's projections, N1's p orbital along the axis of Vzz holds 1.56 electrons, and the two across it 1.18 each on average; N2's p orbital along the axis of Vzz holds 1.58 electrons, and the two across it 1.14 each on average. These counts move charge from anions to cations, so they compare only between sites with like neighbours, and to about 0.03 electron. In our tests such counts followed large changes of a gradient, but not always those of about 10%.", "The remaining notes are on the crystal's structure and ground state.", "In our tests on crystals of molecules, so narrow a gap in r²SCAN+rVV10 was typically 25 to 40% narrower than HSE06's, which may itself be too narrow."]}, "run_times": {"this_property": ["r²SCAN+rVV10 single point with electric field gradients (66 atoms, 72 k-points): 28 s on 16 vCPUs (Intel Xeon).", "r²SCAN+rVV10 single point (66 atoms, 72 k-points): 23 s on 16 vCPUs (AMD EPYC).", "Together these used 14 vCPU-minutes."]}}